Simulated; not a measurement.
{"formula": "C19H15ClN4O", "space_group": "Cc", "property": "relaxed structure and formation energy", "method": {"name": "r²SCAN+rVV10", "program": "dft", "known_error": "On molecular and organic crystals with hydrogen in our tests, none with a Hubbard U, it put 14 formation energies 0.1 eV per atom below their measured enthalpies, and made volumes 5% too small, on average. Its competing phases and elements may have used any of our builds. Put on one zero, their energies agreed within 0.13 meV per atom in nine of ten, but about one magnetic run in fifty ended in another state."}, "notes": ["The hull is built from a list of measured and predicted phases of these elements, in the same method. Most of those were relaxed by a learned potential and then loosely by DFT, which in a few left the potential's cell as it was.", "The formation energy leaves out zero-point energy, which matters with so much hydrogen, and in our tests those of compounds rich in N–H bonds lay 0.06 to 0.19 eV per atom below their measured enthalpies.", "The cohesive energy is relative to free atoms, and not to free molecules.", "An organic compound can lie far above the hull and still keep, since its bonds change only over high barriers.", "The groups are judged by their atoms' distances, and leave out bonds to metals.", "A label such as C1 counts that element's sites, in the structure's order.", "The formation energy is relative to graphite, H₂ molecules, O₂ molecules, N₂ molecules and Cl₂ molecules.", "Our list of phases has no other structure of this formula, so none was compared.", "In a crystal of molecules, the gap in r²SCAN+rVV10 was typically 35 to 45% narrower than by G₀W₀ in our tests."], "structure": {"cell": {"a": 13.6, "b": 14.933, "c": 8.104, "beta": 101.76}, "sites": [["C", "4a", 0, 0.0222, 0], ["C", "4a", 0.0096, 0.3289, 0.0699], ["C", "4a", 0.0139, 0.2505, 0.3097], ["C", "4a", 0.0211, 0.3843, 0.9364], ["C", "4a", 0.0613, 0.3202, 0.2427], ["C", "4a", 0.0618, 0.0988, 0.6505], ["C", "4a", 0.0826, 0.1794, 0.739], ["C", "4a", 0.1365, 0.3739, 0.345], ["C", "4a", 0.1423, 0.0399, 0.6394], ["C", "4a", 0.1816, 0.2001, 0.8106], ["C", "4a", 0.2415, 0.0603, 0.7119], ["C", "4a", 0.2601, 0.1412, 0.7967], ["C", "4a", 0.2994, 0.4442, 0.8828], ["C", "4a", 0.3595, 0.2403, 0.3959], ["C", "4a", 0.3696, 0.1829, 0.2661], ["C", "4a", 0.3674, 0.4046, 0.0363], ["C", "4a", 0.4306, 0.2348, 0.5453], ["C", "4a", 0.4509, 0.1234, 0.2871], ["C", "4a", 0.4717, 0.4423, 0.0598], ["H", "4a", 0.0227, 0.2252, 0.7511], ["H", "4a", 0.0317, 0.2232, 0.4357], ["H", "4a", 0.0819, 0.432, 0.9489], ["H", "4a", 0.1406, 0.0834, 0.0076], ["H", "4a", 0.1523, 0.3581, 0.4799], ["H", "4a", 0.1981, 0.2631, 0.8772], ["H", "4a", 0.2523, 0.4652, 0.5387], ["H", "4a", 0.3024, 0.0152, 0.7015], ["H", "4a", 0.2975, 0.2872, 0.3808], ["H", "4a", 0.3157, 0.1842, 0.1475], ["H", "4a", 0.3369, 0.1586, 0.853], ["H", "4a", 0.3349, 0.4154, 0.1478], ["H", "4a", 0.3694, 0.3321, 0.0173], ["H", "4a", 0.3886, 0.3322, 0.7126], ["H", "4a", 0.4552, 0.4272, 0.4246], ["O", "4a", 0.2972, 0.414, 0.7388], ["N", "4a", 0.1018, 0.0335, 0.0492], ["N", "4a", 0.1821, 0.4398, 0.2885], ["N", "4a", 0.2458, 0.4851, 0.4148], ["N", "4a", 0.4373, 0.2825, 0.6926], ["Cl", "4a", 0.4651, 0.0571, 0.1171]], "relaxed_in": "r²SCAN+rVV10", "before_relaxation": {"source": "a measured one from the Crystallography Open Database", "space_group": "Cc", "cell": {"a": 13.744, "b": 15.042, "c": 8.312, "beta": 103.09}, "sites": [["C", "4a", 0, 0.0135, 0], ["C", "4a", 0.0042, 0.33, 0.0872], ["C", "4a", 0.0116, 0.2523, 0.3222], ["C", "4a", 0.0143, 0.3852, 0.9566], ["C", "4a", 0.0565, 0.3219, 0.2575], ["C", "4a", 0.0597, 0.1034, 0.6597], ["C", "4a", 0.0784, 0.1807, 0.7557], ["C", "4a", 0.1324, 0.3763, 0.3595], ["C", "4a", 0.1404, 0.0486, 0.6438], ["C", "4a", 0.1765, 0.2018, 0.8306], ["C", "4a", 0.2392, 0.0703, 0.72], ["C", "4a", 0.2555, 0.147, 0.8112], ["C", "4a", 0.2965, 0.4446, 0.893], ["C", "4a", 0.3568, 0.2416, 0.4122], ["C", "4a", 0.3653, 0.1844, 0.2855], ["C", "4a", 0.3654, 0.4032, 0.0437], ["C", "4a", 0.4275, 0.2349, 0.5608], ["C", "4a", 0.4446, 0.124, 0.3084], ["C", "4a", 0.4703, 0.4377, 0.0655], ["H", "4a", 0.025, 0.2179, 0.7692], ["H", "4a", 0.0313, 0.2315, 0.4327], ["H", "4a", 0.0669, 0.4273, 0.969], ["H", "4a", 0.1366, 0.0663, 0.0181], ["H", "4a", 0.1504, 0.3644, 0.4747], ["H", "4a", 0.1903, 0.2541, 0.8959], ["H", "4a", 0.2526, 0.469, 0.5301], ["H", "4a", 0.2932, 0.0331, 0.7089], ["H", "4a", 0.3044, 0.2841, 0.3981], ["H", "4a", 0.3174, 0.1862, 0.1833], ["H", "4a", 0.322, 0.1634, 0.8626], ["H", "4a", 0.3403, 0.4172, 0.1434], ["H", "4a", 0.3654, 0.3378, 0.0308], ["H", "4a", 0.3925, 0.3209, 0.7261], ["H", "4a", 0.4565, 0.446, 0.4309], ["O", "4a", 0.2949, 0.4174, 0.7513], ["N", "4a", 0.1016, 0.0229, 0.0482], ["N", "4a", 0.1774, 0.4405, 0.3022], ["N", "4a", 0.2424, 0.487, 0.4273], ["N", "4a", 0.4357, 0.2821, 0.7053], ["Cl", "4a", 0.4576, 0.0586, 0.1411]]}}, "values": {"formation_energy_eV_per_atom": -0.055, "energy_above_hull_meV_per_atom": 242, "cohesive_energy_eV_per_atom": 5.18, "band_gap_eV": 2.85, "gap_is_direct": true, "least_direct_gap_eV": 2.85, "density_g_per_cm3": 1.45, "volume_Å3_per_atom": 10.07, "magnetic_order": "none", "covalent_groups_of_non_metals_per_formula_unit": {"C19H15ClN4O": 1}, "dimensions_of_bonding": 0, "is_polar": true, "nearest_neighbours_Å": {"H–N": 1.01, "C–H": 1.08, "C–O": 1.25, "C–N": 1.3, "C–C": 1.37, "C–Cl": 1.74}, "neighbours": {"C1, C3 and C8": "1 H at 1.08 to 1.10 Å, 1 N at 1.30 to 1.37 Å and 1 C at 1.37 to 1.43 Å (N–C–C 110 to 124°)", "C2, C5, C6 and C19": "3 C at 1.37 to 1.50 Å", "C4, C7, C10, C11, C12, C14 and C15": "1 H at 1.08 to 1.09 Å and 2 C at 1.38 to 1.41 Å (C–C–C 118 to 121°)", "C9 and C17": "1 N at 1.37 to 1.38 Å and 2 C at 1.39 to 1.42 Å", "C13": "1 O at 1.25 Å, 1 N at 1.34 Å (O–C–N 124°) and 1 C at 1.51 Å", "C16": "2 H at 1.10 Å (107° apart) and 2 C at 1.50 and 1.51 Å (C–C–C 111°)", "C18": "2 C at 1.38 and 1.40 Å (123° apart) and 1 Cl at 1.74 Å", "H1, H2, H3, H5, H6, H8, H9, H10, H11, H12, H13 and H15": "1 C at 1.08 to 1.10 Å", "H4": "1 N at 1.01 Å", "H7 and H14": "1 N at 1.03 Å, facing 1 O at 1.78 to 1.79 Å (N–H···O 162 to 176°)", "O": "1 C at 1.25 Å", "N1 and N4": "1 H at 1.01 to 1.03 Å and 2 C at 1.35 to 1.38 Å (C–N–C 109°)", "N2": "1 C at 1.30 Å and 1 N at 1.38 Å (C–N–N 113°)", "N3": "1 H at 1.03 Å, 1 C at 1.34 Å and 1 N at 1.38 Å (C–N–N 122°)", "Cl": "1 C at 1.74 Å"}, "lowest_mixture_of_other_formulas": [{"formula": "C", "share_of_atoms": 0.475}, {"formula": "NH3", "space_group": "P2_13", "share_of_atoms": 0.2, "formation_energy_eV_per_atom": -0.365, "structure_is_from": "the Materials Project"}, {"formula": "NH3·H2O", "space_group": "Pbca", "share_of_atoms": 0.175, "formation_energy_eV_per_atom": -0.675}, {"formula": "NH4Cl", "space_group": "P-43m", "share_of_atoms": 0.15, "formation_energy_eV_per_atom": -0.706, "structure_is_from": "the Materials Project"}], "energy_above_that_mixture_meV_per_atom": 242}, "measured": ["Measured at 173 K: a = 13.744 Å, b = 15.042 Å, c = 8.312 Å and β = 103.09° (Ali et al., Acta Crystallographica E, 2007; COD 2212895). The relaxed volume is 3.7% smaller. In the measured cell, the relaxed fractional coordinates put every atom but H within 0.21 Å of its measured place, and every H within 0.30 Å. A measured place of H is often rough, above all where it was found with X-rays, which hardly see H and put it too near the atom that it is bonded to."], "notes_on_the_results": {"notes": ["DFT reaches this structure both by itself and after a learned potential has taken the relaxation's first steps. No distortion of lower symmetry was looked for, except any that an order of spins or orbitals brings, so the crystal may be unstable against one.", "The strongest bonds, judged by their lengths, form separate C₁₉H₁₅ON₄Cl groups, and the shortest contact between those is H–O at 1.78 Å. Between atoms other than H it is O–N at 2.79 Å.", "No moments survive from a start with parallel spins.", "The band gap is direct, at the zone-boundary point k = (0, 1, 0). Here k is in the reciprocal axes of the conventional cell."]}, "run_times": {"relaxation_and_ground_state": ["The learned potential PET-MAD, first guess at the structure, which DFT may not use (80 atoms): 58 s on 4 vCPUs (AMD EPYC).", "r²SCAN+rVV10 single point, 2 runs (80 atoms, 12 k-points, spin-polarised): 24 to 29 s each on 16 vCPUs (Intel Xeon).", "r²SCAN+rVV10 relaxation, 3 runs (80 atoms): from 31 s (8 k-points, 14 steps) to 77 s (12 k-points, 13 steps) on 16 vCPUs (Intel Xeon), summing to 2.6 min.", "r²SCAN+rVV10 single point with band energies, 3 runs (80 atoms, 12 k-points): from 27 s (bands at 17 k-points) to 53 s (bands at 62 k-points) on 16 vCPUs (Intel Xeon), summing to 1.8 min.", "Together these used 88 vCPU-minutes."]}}